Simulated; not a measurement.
{"formula": "SbSI", "space_group": "Pnma", "property": "the band gap in the modified Becke–Johnson potential, a semilocal stand-in for a hybrid", "method": {"name": "the mBJ potential, starting from the crystal as relaxed in r²SCAN+rVV10", "program": "VASP 6.6.1", "run_in": "mBJ", "in_general": "Tran and Blaha's potential (2009) is made for gaps. It is self-consistent on the ground state's structure and magnetic order, without spin–orbit coupling. In our tests against measured gaps, it erred by 0.2 eV without bias for 29 common s–p semiconductors, where r²SCAN was 0.55 too low. mBJ averaged 0.7 too low for wide-gap insulators, 0.4 for empty d shells and 1.3 for copper(I). Open d shells can be far off. VASP gives the potential and its levels, and our own scripts find the band edges.", "caveats": ["The authors of mBJ fitted its two parameters to the measured band gaps of 23 solids, and this crystal may have been among them."]}, "structure": {"cell": {"a": 8.633, "b": 4.087, "c": 10.227}, "sites": [["Sb", "4c", 0.1176, 0.25, 0.1238], ["S", "4c", 0.346, 0.25, 0.4548], ["I", "4c", 0.0088, 0.25, 0.6731]], "relaxed_in": "r²SCAN+rVV10", "starting_structure": "a measured one from the Crystallography Open Database"}, "values": {"band_gap_in_mBJ_in_eV": 2.04, "excess_of_the_least_direct_gap_over_the_band_gap_in_mBJ_in_eV": 0.09}, "notes_on_the_results": {"notes": ["Band gap in mBJ, by VASP, on the structure that r²SCAN+rVV10 gave: 2.04 eV, indirect, from a point near k = (0.47, 0.14, 0) to a point near k = (0.37, 0, 0.46). The least direct gap is 2.13 eV, at a point near k = (0.22, 0, 0.33). Here k is in the reciprocal axes of the conventional cell.", "The potential's strength c, which follows from the cell's mean of |∇ρ|/ρ, is 1.22. Becke and Johnson's own potential has c = 1.", "Band gap in r²SCAN+rVV10 itself, by our DFT code in the ground state: 1.88 eV, indirect, from a point near k = (0, 0.2, 0) to a point near k = (0.33, 0, 0.44)."]}, "run_times": {"this_calculation": ["VASP, mBJ ground state and band-edge search (12 atoms, 36 k-points): 5.4 min on 16 vCPUs (AMD EPYC)."]}}